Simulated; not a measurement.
{"formula": "FrRb2I3", "space_group": "P-3m1", "property": "refractive index and optical absorption", "method": {"name": "r²SCAN with spin–orbit coupling, by independent particles, with the shift that would give HSE06's gap without the coupling, and without excitons, local fields or phonons", "program": "dft", "known_error": "In our tests it missed 15 measured gaps of compounds of Tl, Pb or Bi by 0.4 eV on average, mostly too low, and eight refractive indices were 4% too high."}, "notes": ["Each transition is smeared by 0.1 eV, which limits how well an onset is placed.", "The onsets rest on HSE06's gap, which is too narrow in such halides, and leave out excitons, which lower a real edge and so take back part of that error. In our tests on five, that gap lay from 1.5 eV under the measured edge of absorption to 0.3 above it.", "The remaining notes are on the crystal's structure and ground state.", "Nearly all the compounds of Fr from which the hull is built are copies of like elements' compounds, so a missing competing phase is likelier than usual.", "The gap of a halide in r²SCAN+rVV10 is typically 25 to 35% too narrow, by our tests.", "With spin–orbit coupling a gap in r²SCAN+rVV10 is usually too narrow, so it needn't be nearer the real one than the gap without."], "values": {"refractive_index_at_long_wavelengths": 1.71, "electronic_permittivity": 2.93, "refractive_index_at_589_nm": 1.75, "birefringence_at_long_wavelengths": 0.004, "birefringence_at_589_nm": 0.005, "abbe_number": 26, "onset_of_direct_absorption_at_1_per_μm_eV": 4.45, "onset_above_band_gap_eV": 0.03, "onset_of_direct_absorption_at_10_per_μm_eV": 5.31, "direct_absorption_at_589_nm_per_μm": 0, "efficiency_of_an_ideal_solar_cell_0.5_μm_thick_by_direct_absorption_percent": 0.0}, "structure": {"cell": {"a": 5.261, "c": 13.049}, "sites": [["Fr", "1a", 0, 0, 0], ["Rb", "2d", "1/3", "2/3", 0.3425], ["I", "1b", 0, 0, 0.5], ["I", "2d", "1/3", "2/3", 0.8146]], "relaxed_in": "r²SCAN+rVV10", "starting_structure": "a guess, made by putting other elements into another crystal's structure, with its cell estimated from like compounds, by learned potentials and a fit to DFT's volumes"}, "ground_state": {"method": "r²SCAN+rVV10", "program": "dft", "energy_above_hull_meV_per_atom": 21, "magnetic_order": "none"}, "notes_on_the_results": {"notes": ["Every transition is moved up by 0.40 eV, which without the coupling would make the least direct gap 4.74 eV, as in HSE06. The coupling narrows r²SCAN's least direct gap by 0.32 eV, to 4.02 eV, which the shift makes 4.42 eV. It narrows r²SCAN's band gap by 0.32 eV, and the same change turns the 4.74 eV in HSE06 into 4.42 eV.", "The polarisations' onsets lie close together: their spread, from where one reaches 1 per μm to where all do, is 0.02 eV.", "Up to 11 eV, the mean ε₂, smoothed by 0.1 eV, has peaks of 4.1 at 6.8 eV and 4.2 at 8.4 eV.", "Without the coupling, by the same functional and shift, absorption would reach 1 per μm at 4.75 eV, which is 0.01 eV above its band gap of 4.74 eV; the index at 589 nm would be 1.74; the Abbe number would be 27.0; a film's efficiency would be 0.0%."]}, "run_times": {"this_property": ["r²SCAN single point, 2 runs (6 atoms): 11 s (36 k-points) and 11 s (144 k-points) on 4 vCPUs (Intel Xeon).", "r²SCAN single point with band energies, 2 runs (6 atoms, 36 k-points): 13 s (bands at 3 k-points) and 33 s (bands at 51 k-points) on 4 vCPUs (Intel Xeon).", "HSE06 single point with band energies (6 atoms, 36 k-points, bands at 3 k-points): 16 s on 16 vCPUs (Intel Xeon).", "r²SCAN+SOC single point with band energies (6 atoms, 36 k-points, with a search for the band edges over many further k-points): 31 s on 16 vCPUs (AMD EPYC).", "r²SCAN+SOC single point with independent-particle optics (6 atoms, 75 k-points, 4,800-point k-mesh for the optics, 102 empty bands): 24 min on 32 vCPUs (Intel Xeon).", "r²SCAN single point with independent-particle optics (6 atoms, 75 k-points, 4,800-point k-mesh for the optics, 51 empty bands): 82 s on 16 vCPUs (AMD EPYC).", "r²SCAN single point with independent-particle optics (6 atoms, 81 k-points, 51 empty bands, k·p interpolation between the k-points): 3.3 min on 4 vCPUs (Intel Xeon).", "Together these used 14 vCPU-hours."]}}